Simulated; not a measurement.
{"formula": "YBr2F", "space_group": "Immm", "property": "refractive index and optical absorption", "method": {"name": "r²SCAN+rVV10 by independent particles, moved to HSE06's gap, without excitons, local fields, phonons or spin–orbit coupling", "program": "dft", "known_error": "In our tests on 54 crystals with direct gaps over 1.2 eV, it missed the refractive index measured below the gap by 3% on average, while Abbe numbers were about a quarter too high, and absorption near the edge was often only half the measured."}, "notes": ["Local fields would lower the index and the absorption most for light polarised perpendicular to its layers. In our tests on four layered semiconductors, that index less the one within the layers was 0.2 to 0.6 too high, so a large birefringence may be half the real one, and a small one many times too small or of the wrong sign.", "The onsets rest on HSE06's gap, which is too narrow in such halides, and leave out excitons, which lower a real edge and so take back part of that error. In our tests on five, that gap lay from 1.5 eV under the measured edge of absorption to 0.3 above it.", "Coordinates of k are in the reciprocal axes of the conventional cell.", "The remaining notes are on the crystal's structure and ground state.", "The gap of a halide in r²SCAN+rVV10 is typically 25 to 35% too narrow, by our tests."], "caution": "Some of these results are doubtful; see the notes after them.", "structure": {"cell": {"a": 4.106, "b": 4.307, "c": 12.758}, "sites": [["Y", "2a", 0, 0, 0], ["Br", "4j", 0.5, 0, 0.1501], ["F", "2d", 0.5, 0, 0.5]], "relaxed_in": "r²SCAN+rVV10", "starting_structure": "a calculated one from the Alexandria database"}, "values": {"refractive_index_at_long_wavelengths": 1.77, "electronic_permittivity": 3.14, "refractive_index_at_589_nm": 1.81, "refractive_index_at_589_nm_by_polarisation": {"along a": 1.9, "along b": 1.67, "along c": 1.84}, "birefringence_at_long_wavelengths": 0.213, "birefringence_at_589_nm": 0.237, "abbe_number": 32, "onset_of_direct_absorption_at_1_per_μm_eV": 5.2, "onset_above_band_gap_eV": 0.45, "onset_of_direct_absorption_at_10_per_μm_eV": 5.51, "direct_absorption_at_589_nm_per_μm": 0, "efficiency_of_an_ideal_solar_cell_0.5_μm_thick_by_direct_absorption_percent": 0.0}, "ground_state": {"method": "r²SCAN+rVV10", "program": "dft", "energy_above_hull_meV_per_atom": 51, "magnetic_order": "none"}, "notes_on_the_results": {"notes": ["Every transition is moved up by 0.77 eV, which makes the least direct gap 4.88 eV, as in HSE06. The band gap in HSE06 is 4.76 eV, and without phonons nothing is absorbed between the two.", "The transition across r²SCAN+rVV10's least direct gap, at the zone-boundary point k = (0, 0, 1), is forbidden or nearly so: its Kane energy 2|p|²/m is under 0.01 eV. The first transition at that point whose mean Kane energy is 1 eV or more lies 0.66 eV higher.", "Direct absorption that is under 1 per μm, but can still matter in a thick piece, begins at the least direct gap of 4.88 eV.", "Some polarisation reaches 1 per μm at 5.10 eV, and at 6.40 eV all of them do, a spread of 1.30 eV. By axis, it is first reached at 5.38 eV along a, 6.40 eV along b and 5.10 eV along c.", "Up to 12 eV, the mean ε₂, smoothed by 0.1 eV, has peaks of 2.0 at 5.7 eV, 4.9 at 7.9 eV and 4.0 at 9.6 eV.", "Spin–orbit coupling, which is left out, narrows the band gap by 0.08 eV, and may move the onsets by as much.", "The remaining notes are on the crystal's structure and ground state.", "The crystal lies 51 meV per atom above another structure of this formula, one from our own calculations in space group P6_3/mmc."]}, "run_times": {"this_property": ["HSE06 single point with band energies (4 atoms, 64 k-points, bands at 6 k-points): 8 s on 16 vCPUs (Intel Xeon).", "r²SCAN+rVV10 single point with independent-particle optics (4 atoms, 147 k-points, 42 bands, k·p interpolation between the k-points): 33 s on 4 vCPUs (Intel Xeon).", "r²SCAN+rVV10 single point with independent-particle optics (4 atoms, 147 k-points, 1 k-point for the optics, 16 empty bands): 15 s on 4 vCPUs (Intel Xeon).", "Together these used 5.3 vCPU-minutes."]}}